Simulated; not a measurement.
{"formula": "SrCrNiAs2", "space_group": "I-4m2", "property": "plasma frequency and Fermi velocity", "method": {"name": "r²SCAN", "program": "The DFT code and BoltzTraP2 26.3.1", "known_error": "In our tests on 28 metals, its plasma frequencies missed the measured ones by 13% in the median and were mostly too high, most of all in the magnets Fe and FeSn, at 1.7 and 2.6 times the measured."}, "notes": ["BoltzTraP2 interpolated the bands from 525 irreducible k-points. The sums over the Fermi surface are at 300 K, without spin–orbit coupling. The plasma frequency is Drude's, unscreened. All electrons are taken to have one mean free path λ, which isn't calculated. Correlations that make electrons heavier are left out.", "These are the figures of the magnetic order that is given, and can change much with that order.", "The remaining notes are on the crystal's structure and ground state.", "r²SCAN can give a metal moments that are too large, or that the real one lacks, and can choose the wrong order."], "values": {"plasma_frequency_eV": 2.74, "rms_fermi_velocity_1e5_m_per_s": 4.89, "resistivity_times_mean_free_path_1e-16_ohm_m2": 33.6, "lowest_plasma_frequency_eV": 2.6, "highest_plasma_frequency_eV": 3.0, "resistivity_times_mean_free_path_along_best_axis_1e-16_ohm_m2": 29.2, "resistivity_times_mean_free_path_along_worst_axis_1e-16_ohm_m2": 36.3, "spin_polarisation_of_current_percent": 100}, "structure": {"cell": {"a": 3.943, "c": 12.622}, "sites": [["Sr", "2a", 0, 0, 0], ["Cr", "2c", 0, 0.5, 0.25], ["Ni", "2d", 0, 0.5, 0.75], ["As", "4e", 0, 0, 0.3609]], "relaxed_in": "r²SCAN", "starting_structure": "a calculated one from the Alexandria database"}, "ground_state": {"method": "r²SCAN", "program": "dft", "energy_above_hull_meV_per_atom": 0, "magnetic_order": "ferrimagnetic"}, "notes_on_the_results": {"notes": ["The plasma frequency is 2.60 eV in the ab plane and 3.00 along c, with a root mean square of 2.74.", "The resistivity times λ is 36.3 × 10⁻¹⁶ Ω m² in the ab plane and 29.2 along c, with a harmonic mean of 33.6.", "The mean plasma frequency is 2.74 eV for the majority spin and 0.03 eV for the minority spin, which add in squares. In these sums the two spins have 0.23 and 0.00 states per eV and atom. With one relaxation time, the current's spin polarisation is 100%, in favour of the majority spin."]}, "run_times": {"this_property": ["r²SCAN single point with band energies (5 atoms, 1,024 k-points, bands at 87 k-points, spin-polarised): 38 s on 4 vCPUs (AMD EPYC).", "r²SCAN single point with band energies, 4 runs (5 atoms, 1,024 k-points, spin-polarised): from 21 s to 29 s (both of those: bands at 320 k-points) on 16 vCPUs (AMD EPYC), summing to 1.7 min.", "BoltzTraP2, band interpolation and Boltzmann transport, 3 runs (5 atoms, 8 bands): from 5 s (87 irreducible k-points) to 9 s (525 irreducible k-points) on 4 vCPUs (AMD EPYC), summing to 21 s.", "Together these used 31 vCPU-minutes."]}}